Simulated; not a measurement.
{"formula": "BaHfSe3", "space_group": "P-1", "property": "Bader charges", "method": {"name": "r²SCAN+rVV10, with Bader's analysis of the density", "program": "our DFT code", "known_error": "In our tests on over 100 crystals, our DFT code's and VASP's mean charges of an element differed by 0.01 e in the median, and by about 0.3 e at most, in perchlorates, where our DFT code's match a calculation with all the electrons."}, "notes": ["A Bader charge is not an oxidation state: in a salt it's usually smaller, and in an alloy it also counts how the atoms share the space.", "Our own script averages the atoms' charges, and gives any maximum of the density on a bond between two like atoms of a non-metal or metalloid to those atoms.", "The values leave out spin–orbit coupling.", "The remaining notes are on the crystal's structure and ground state.", "The ground state's two gaps alone don't show whether spin–orbit coupling has inverted the bands.", "With spin–orbit coupling a gap in r²SCAN+rVV10 is usually too narrow, unless the bands are inverted, so it needn't be nearer the real one than the gap without."], "caution": "The crystal's structure or ground state is in some doubt; see the notes after the results.", "structure": {"cell": {"a": 6.475, "b": 7.171, "c": 7.162, "alpha": 60.03, "beta": 80.44, "gamma": 89.01}, "sites": [["Ba", "2i", 0.2334, 0.6599, 0.6715], ["Hf", "1a", 0, 0, 0], ["Hf", "1d", 0.5, 0, 0], ["Se", "2i", 0.2118, 0.148, 0.1935], ["Se", "2i", 0.2265, 0.6579, 0.1565], ["Se", "2i", 0.3099, 0.188, 0.6546]], "relaxed_in": "r²SCAN+rVV10", "starting_structure": "a calculated one from the Alexandria database"}, "values": {"mean_charges_e": {"Ba": 1.53, "Hf": 2.05, "Se": -1.19}, "mean_basin_volumes_Å3": {"Ba": 28.3, "Hf": 12.9, "Se": 33.5}}, "ground_state": {"method": "r²SCAN+rVV10", "program": "our DFT code", "energy_above_hull_meV_per_atom": 43, "magnetic_order": "none"}, "notes_on_the_results": {"notes": ["The remaining notes are on the crystal's structure and ground state.", "The crystal lies 43 meV per atom above another structure of this formula, one from our own calculations in space group Pnma.", "In r²SCAN+rVV10, a gap as narrow as this crystal's is often half the real one, or less."]}, "run_times": {"this_property": ["Our DFT code, r²SCAN+rVV10 single point with Bader charges (10 atoms, 150 k-points): 15 s on 16 vCPUs (AMD EPYC)."]}}